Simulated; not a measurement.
{"formula": "La2CoO4", "space_group": "Cmce", "property": "refractive index and optical absorption", "method": {"name": "r²SCAN+U by independent particles, moved to HSE06's gap, without excitons, local fields, phonons or spin–orbit coupling", "program": "dft", "known_error": "We have no test on magnets, and in our tests on 54 other crystals with direct gaps over 1.2 eV, it missed the refractive index measured below the gap by 3% on average."}, "notes": ["In a magnet one shift for all transitions is crude, and those within an ion's own shell, which colour many such crystals, are missing. r²SCAN+U misplaces the f levels of La, so the transitions from or to them are unreliable.", "The onsets share the error of HSE06's gap. In our tests on 44 magnetic insulators of 3d metals, HSE06 missed the measured gap, mostly an edge of absorption, by 0.7 eV on average, and was usually too wide.", "Coordinates of k are in the reciprocal axes of the conventional cell.", "The remaining notes are on the crystal's structure and ground state.", "In our tests on oxides, the gap in r²SCAN with a U missed measured ones by 0.5 eV on average, and was about as often too wide as too narrow.", "r²SCAN+U can choose the wrong magnetic order, or give one to a crystal that really has none."], "structure": {"cell": {"a": 5.465, "b": 12.581, "c": 5.672}, "sites": [["La", "8f", 0, 0.1379, 0.4839], ["Co", "4a", 0, 0, 0], ["O", "8e", 0.25, 0.484, 0.25], ["O", "8f", 0, 0.1814, 0.0653]], "relaxed_in": "r²SCAN+U (U = 2.3 eV on Co)", "starting_structure": "a calculated one from the Open Quantum Materials Database"}, "values": {"refractive_index_at_long_wavelengths": 2.15, "electronic_permittivity": 4.61, "refractive_index_at_589_nm": 2.2, "refractive_index_at_589_nm_by_polarisation": {"along a": 2.17, "along b": 2.23, "along c": 2.22}, "birefringence_at_long_wavelengths": 0.063, "birefringence_at_589_nm": 0.061, "abbe_number": 28, "onset_of_direct_absorption_at_1_per_μm_eV": 3.62, "onset_above_band_gap_eV": 0.31, "onset_of_direct_absorption_at_10_per_μm_eV": 4.82, "direct_absorption_at_589_nm_per_μm": 0, "efficiency_of_an_ideal_solar_cell_0.5_μm_thick_by_direct_absorption_percent": 0.7}, "ground_state": {"method": "r²SCAN+U", "program": "dft", "energy_above_hull_meV_per_atom": 13, "magnetic_order": "antiferromagnetic"}, "notes_on_the_results": {"notes": ["Every transition is moved up by 0.77 eV, which makes the least direct gap 3.31 eV, as in HSE06. That is also its band gap.", "The transition across r²SCAN+U's least direct gap, at the zone-boundary point k = (0, 1, 0), is forbidden or nearly so: its Kane energy 2|p|²/m is under 0.01 eV. The first transition at that point whose mean Kane energy is 1 eV or more lies 2.65 eV higher.", "Direct absorption that is under 1 per μm, but can still matter in a thick piece, begins at the least direct gap of 3.31 eV.", "Some polarisation reaches 1 per μm at 3.59 eV, and at 4.21 eV all of them do, a spread of 0.62 eV. By axis, it is first reached at 3.59 eV along a, 4.21 eV along b and 3.85 eV along c. In between, the strongest absorption falls back to 1.2 per μm, at 4.20 eV.", "Up to 10 eV, the mean ε₂, smoothed, has peaks of 3.0 at 5.4 eV, 6.4 at 7.0 eV and 6.4 at 9.3 eV."]}, "run_times": {"this_property": ["HSE06 single point with band energies (14 atoms, 36 k-points, bands at 2 k-points, spin-polarised): 64 s on 16 vCPUs (AMD EPYC).", "r²SCAN+U single point with independent-particle optics, 2 runs (14 atoms, 200 k-points, spin-polarised): 45 s (1 k-point for the optics, 81 empty bands) and 14 min (101 empty bands) on 16 vCPUs (AMD EPYC).", "Together these used 4.2 vCPU-hours."]}}